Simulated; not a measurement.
{"material": "amorphous Sn₅₈Ga₃₀W₁₂ oxide", "nominal_atomic_percent": {"Ga": 10.1, "O": 66.33, "Sn": 19.53, "W": 4.04}, "how_its_cells_were_made": "The learned potential PET-MAD-S 1.6 cooled 6 melts of about 99 atoms (starting temperature 3300 to 3700 K) at 74 to 82 K/ps, with its pressure corrected to DFT's, to 45% of their starting temperature, and then to 300 K in a few ps. VASP, in r²SCAN+rVV10 without spin, then relaxed each glass's atoms and volume at 0 K. Springs kept the hot anions from pairing. So fast a quench leaves more disorder than a real glass has, and the composition may really crystallise or unmix.", "cell": "Number 3 of 6. One cell's values scatter about the glass's.", "atoms_in_the_cell": {"Ga": 10, "O": 65, "Sn": 19, "W": 4}, "structure": {"method": "A learned potential's quench, last relaxed in r²SCAN+rVV10 by our DFT code.", "cubic_cell_side_angstrom": 10.686, "positions_angstrom": {"Ga": [[3.13, 7.08, 8.71], [4.45, 1.36, 9.02], [9.72, 0.04, 6.88], [5.51, 7.44, 9.93], [7.23, 0.68, 1.46], [1.06, 4.56, 5.27], [0.45, 6.95, 0.54], [7.88, 5.41, 8.74], [7.78, 5.27, 5.24], [10.01, 5.21, 2.89]], "O": [[8.01, 3.45, 5.94], [2.26, 9.2, 4.49], [1.08, 3.94, 9.61], [3.04, 0.24, 9.21], [1.56, 8.02, 1.46], [1.05, 9.41, 9.42], [5.71, 4.44, 0.84], [10.62, 5.3, 1.12], [9.49, 5.8, 4.68], [10.38, 1.63, 9.92], [9.58, 4.86, 9.27], [0.26, 2.78, 4.94], [7.12, 6.21, 10.14], [10.1, 8.57, 3.71], [2.52, 3.33, 5.84], [6.2, 9.66, 4.3], [8.28, 5.95, 2.07], [2.75, 1.76, 3.42], [4.0, 3.23, 9.01], [5.66, 7.44, 1.19], [6.7, 4.49, 3.77], [5.2, 7.06, 8.09], [4.15, 7.31, 3.49], [5.93, 0.93, 9.94], [8.29, 0.2, 0.09], [7.46, 8.84, 2.32], [2.77, 4.87, 1.0], [3.13, 0.33, 6.32], [2.45, 5.5, 7.86], [3.76, 2.51, 1.04], [6.45, 9.74, 7.26], [6.9, 8.73, 9.95], [3.83, 5.76, 5.62], [0.2, 9.28, 6.47], [0.54, 0.48, 3.91], [5.35, 1.52, 7.32], [0.32, 4.41, 6.94], [9.09, 3.54, 3.09], [7.05, 3.72, 8.66], [9.65, 8.15, 0.3], [5.56, 3.97, 6.45], [1.34, 6.67, 9.62], [10.3, 6.83, 7.6], [0.7, 0.98, 7.05], [8.64, 3.36, 0.44], [8.61, 0.49, 2.75], [5.55, 0.1, 1.95], [6.61, 2.32, 2.06], [4.2, 5.76, 9.83], [8.81, 0.48, 5.31], [7.93, 1.35, 7.68], [9.19, 9.98, 8.51], [5.32, 1.52, 4.7], [4.12, 3.94, 3.24], [6.47, 6.63, 4.95], [3.3, 9.77, 2.03], [2.51, 8.16, 7.33], [3.77, 8.32, 9.96], [8.32, 8.39, 5.73], [1.26, 6.55, 5.33], [7.71, 6.1, 7.07], [4.65, 8.62, 5.93], [0.81, 10.51, 1.12], [1.14, 4.77, 3.43], [0.62, 2.73, 1.48]], "Sn": [[7.25, 10.46, 9.0], [3.75, 4.26, 7.05], [1.83, 10.02, 7.63], [1.79, 1.45, 5.26], [5.02, 5.55, 4.0], [10.21, 7.58, 5.62], [7.78, 7.54, 0.85], [2.27, 3.48, 2.41], [3.01, 7.62, 5.36], [2.54, 9.59, 0.19], [6.42, 7.75, 6.62], [1.16, 9.47, 2.91], [8.25, 9.55, 4.03], [4.77, 1.85, 2.84], [5.14, 10.6, 5.85], [5.18, 8.87, 2.57], [10.11, 10.16, 10.35], [9.62, 1.77, 3.9], [7.47, 4.1, 1.92]], "W": [[4.15, 4.21, 0.04], [0.46, 5.46, 8.38], [10.42, 3.25, 10.66], [6.89, 2.77, 7.17]]}}, "density": {"method": "The volume that VASP's r²SCAN+rVV10 gave after the learned potential's quench.", "known_error": "It was 4% from the measured density (root mean square) in 45 oxide glasses and dense films.", "g_per_cm3": 6.43}, "thermal_conductivity": {"method": "Calculated by the harmonic theory of Allen and Feldman, in r²SCAN+rVV10 without spin, by our plane-wave PAW DFT code. That relaxed the cell's atoms again at its volume, to 0.003 eV/Å, and found its force constants by perturbation theory, at 500 eV and Γ. They were interpolated to 4×4×4 wavevectors, with the long-ranged forces of the Born charges. A mode's diffusivity sums its couplings to the others by the heat flux, and we gave that sum's delta function a Gaussian's standard deviation of 1.1 meV, which is four spacings of the lower half of the modes. The modes have Bose–Einstein statistics, and the structure is frozen at every temperature. Anharmonicity, the long free paths of sound waves, any electrons' heat and a film's interfaces are left out.", "known_error": "It usually reads low, and it failed its check on films. For about 55 bulk oxide glasses at room temperature, it gave a median 0.8 of the measured value, and 0.65 to 1.1 for eight in ten. About a quarter of those were measured as diffusivities, which we multiplied by our own heat capacities. For 19 oxide and nitride films the median was 0.8 too, but that range was 0.5 to 1.6, and it predicted the changes between one laboratory's films no better than assuming none. In–Zn and In–Ga–Zn oxides read 0.45 to 0.75, and no oxide of Hf or Zr could be checked. Other temperatures are nearly unchecked, and the cold values can be much lower still, as Si₃N₄'s was at 100 K.", "at_300_k_w_per_m_k": 0.796, "along_x_y_and_z_at_300_k_w_per_m_k": [0.81, 0.796, 0.782], "by_temperature_w_per_m_k": {"100 K": 0.421, "150 K": 0.569, "200 K": 0.672, "250 K": 0.744, "300 K": 0.796, "400 K": 0.862, "500 K": 0.898, "600 K": 0.92}}, "dielectric_response": {"method": "Perturbation theory in r²SCAN+rVV10 by our DFT code, on a shifted 2×2×2 mesh, with the ions' part from the harmonic modes at Γ. One soft mode can dominate that part in a cell.", "known_error": "These weren't themselves checked against measurements. In 356 oxide cells both constants were a median 2% above those of a method in VASP, whose static constant erred by about 25% against measured oxides. That one was 1.6 to 1.8 times too high for five of nine films with much La or Zr, and only 0.4 to 0.6 of the four highest measured constants, those of Nb₂O₅, SrTa₂O₆, LaLuO₃ and a bismuth borate.", "electronic_dielectric_constant": 4.19, "static_dielectric_constant": 13.4, "mean_born_charges_e": {"Ga": 3.22, "O": -2.08, "Sn": 4.23, "W": 5.63}}, "run_times": ["r²SCAN+rVV10 relaxation, perturbation theory with a field and Allen–Feldman sums in our DFT code (98 atoms): 677 s on 16 vCPUs (AMD EPYC)."]}